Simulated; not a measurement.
{"formula": "Ca2AuGa", "space_group": "Amm2", "property": "plasma frequency and Fermi velocity", "method": {"name": "r²SCAN", "program": "The DFT code and BoltzTraP2 26.3.1", "known_error": "In our tests on 28 metals, its plasma frequencies missed the measured ones by 13% in the median and were mostly too high, most of all in the magnets Fe and FeSn, at 1.7 and 2.6 times the measured."}, "notes": ["BoltzTraP2 interpolated the bands from 335 irreducible k-points. The sums over the Fermi surface are at 300 K, without spin–orbit coupling. The plasma frequency is Drude's, unscreened. All electrons are taken to have one mean free path λ, which isn't calculated. Correlations that make electrons heavier are left out."], "values": {"plasma_frequency_eV": 4.5, "rms_fermi_velocity_1e5_m_per_s": 4.85, "resistivity_times_mean_free_path_1e-16_ohm_m2": 13.3, "lowest_plasma_frequency_eV": 3.26, "highest_plasma_frequency_eV": 5.35, "resistivity_times_mean_free_path_along_best_axis_1e-16_ohm_m2": 9.95, "resistivity_times_mean_free_path_along_worst_axis_1e-16_ohm_m2": 21.4}, "structure": {"cell": {"a": 4.513, "b": 4.158, "c": 10.976}, "sites": [["Ca", "2a", 0, 0, 0], ["Ca", "2b", 0.5, 0, 0.2894], ["Au", "2a", 0, 0, 0.7093], ["Ga", "2b", 0.5, 0, 0.5797]], "relaxed_in": "r²SCAN", "starting_structure": "a calculated one from the Open Quantum Materials Database"}, "ground_state": {"method": "r²SCAN", "program": "dft", "energy_above_hull_meV_per_atom": 46, "magnetic_order": "none"}, "notes_on_the_results": {"notes": ["The plasma frequency is 5.35 eV along a, 4.64 along b and 3.26 along c, with a root mean square of 4.50. On their own k-mesh, these sums have 0.85 states per eV and atom at the Fermi level.", "The resistivity times λ is 9.95 × 10⁻¹⁶ Ω m² along a, 12.8 along b and 21.4 along c, with a harmonic mean of 13.3."]}, "run_times": {"this_property": ["r²SCAN single point with band energies, 3 runs (4 atoms, 480 k-points): from 10 s (bands at 136 k-points) to 18 s (bands at 320 k-points) on 4 vCPUs (AMD EPYC), summing to 39 s.", "BoltzTraP2, band interpolation and Boltzmann transport, 2 runs (4 atoms, 4 bands): 7 s (136 irreducible k-points) and 8 s (335 irreducible k-points) on 4 vCPUs (AMD EPYC).", "Together these used 3.6 vCPU-minutes."]}}